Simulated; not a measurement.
{"formula": "Ni3RuPt", "space_group": "P-1", "property": "magnetic ground state among collinear orders", "method": {"name": "r²SCAN", "program": "dft", "known_error": "On metals of V to Ni other than oxides and halides in our tests, it told rightly whether a magnet has a net moment or is an antiferromagnet in 82 of 96, made strong magnets' net moments 14% too large on average, and gave moments to 13 of 22 that have no magnetic order. Its competing phases and elements may have used any of our builds. Put on one zero, their energies agreed within 0.13 meV per atom in nine of ten, but about one magnetic run in fifty ended in another state."}, "notes": ["The moments are spins alone, and a site's is that within a sphere whose radius is about 0.4 of its atom's shortest bond.", "A label such as Ni1 counts that element's sites, in the structure's order.", "The values with spin–orbit coupling rest on a further run, with no atom moved and the spins started along c. All the others leave it out.", "Moments that are too large can reverse the polarisation's sign, as they do in iron.", "In our tests r²SCAN made most magnetic metals' net moments too large, a few by over half. A weak moment can be several times too large, and even a large one may not be real.", "The magnetic orders were compared without spin–orbit coupling, which is strong on Ru, and can change which is lowest."], "caution": "Some of these results are doubtful; see the notes after them.", "values": {"magnetic_order": "ferromagnetic", "kind_of_order_is_decided_in_this_method": true, "net_moment_μB_per_formula_unit": 3.42, "magnetisation_T": 0.65, "site_moments_μB": {"Ni1": 0.77, "Ni2": 0.78, "Ni3": 0.83, "Ru": 0.94, "Pt": 0.27}, "spin_polarisation_at_fermi_level_percent": -20, "with_spin_orbit": {"sizes_of_spin_moments_μB": {"Ni": 0.75, "Ru": 0.87, "Pt": 0.25}, "net_spin_moment_μB_per_formula_unit": 3.22}, "without_it_on_the_same_k_points": {"sizes_of_spin_moments_μB": {"Ni": 0.79, "Ru": 0.93, "Pt": 0.27}, "net_spin_moment_μB_per_formula_unit": 3.39}, "list_of_orders": [{"order": "parallel spins", "energy_meV_per_magnetic_atom": 0}, {"order": "spins opposed in all of the Ru–Ru pairs at 2.50 Å, all of the Ni1–Ni1 pairs at 2.51 Å, all of the Ni1–Ni2 pairs at 2.53 Å and none of the Ni3–Ni3 pairs at 2.54 Å (0.3 to 0.7 μB on Ni and 0.3 μB on Ru)", "energy_meV_per_magnetic_atom": 9.4}, {"order": "spins opposed in all of the Ru–Ru pairs at 2.50 Å, none of the Ni1–Ni1 pairs at 2.51 Å, all of the Ni1–Ni2 pairs at 2.53 Å and none of the Ni3–Ni3 pairs at 2.54 Å (0.2 to 0.7 μB on Ni and 0.3 μB on Ru)", "energy_meV_per_magnetic_atom": 11.0}]}, "structure": {"cell": {"a": 4.459, "b": 4.53, "c": 6.837, "alpha": 109.34, "beta": 102.81, "gamma": 99.16}, "sites": [["Ni", "2i", 0.2379, 0.3963, 0.0511], ["Ni", "2i", 0.2419, 0.0043, 0.247], ["Ni", "2i", 0.2525, 0.5976, 0.4503], ["Ru", "2i", 0.2569, 0.8047, 0.8578], ["Pt", "2i", 0.2618, 0.2082, 0.6535]], "relaxed_in": "r²SCAN", "starting_structure": "a calculated one from the Alexandria database"}, "ground_state": {"method": "r²SCAN", "program": "dft", "energy_above_hull_meV_per_atom": 104}, "notes_on_the_results": {"notes": ["By their coarse meshes of k-points, the list's energies can be several meV off.", "The polarisation is averaged over about 0.1 eV, and is negative since it favours the minority spin.", "This is the lowest state found from 40 collinear starts. The list's distances and energies, per Ni or Ru atom, are from rougher runs with fewer k-points, on the structure relaxed from parallel spins. With the two compared states relaxed and with the full k-points, the best other state lies 4.2 meV per Ni or Ru atom higher. The list leaves out further states, from +11.2 up.", "The best other state, which lay at +9.4 meV per Ni or Ru atom in the rougher runs, has relaxed into a structure that differs from the ground state's by a strain of up to 1.5% and shifts of up to 0.03 Å. A start with parallel spins that is relaxed from there reaches no clearly lower form."]}}